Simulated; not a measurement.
{"formula": "CdBeS2", "space_group": "P-4m2", "property": "Bader charges", "method": {"name": "r²SCAN, with Bader's analysis of the density", "program": "our DFT code", "known_error": "In our tests on over 100 crystals, our DFT code's and VASP's mean charges of an element differed by 0.01 e in the median, and by about 0.3 e at most, in perchlorates, where our DFT code's match a calculation with all the electrons."}, "notes": ["A Bader charge is not an oxidation state: in a salt it's usually smaller, and in an alloy it also counts how the atoms share the space.", "Our own script averages the atoms' charges, and gives any maximum of the density on a bond between two like atoms of a non-metal or metalloid to those atoms.", "The remaining notes are on the crystal's structure and ground state.", "The gap in r²SCAN is typically 20 to 30% too narrow, by our tests."], "values": {"mean_charges_e": {"Cd": 0.91, "Be": 1.68, "S": -1.29}, "mean_basin_volumes_Å3": {"Cd": 19.4, "Be": 2.2, "S": 27.9}}, "structure": {"cell": {"a": 3.709, "c": 5.618}, "sites": [["Cd", "1a", 0, 0, 0], ["Be", "1c", 0.5, 0.5, 0.5], ["S", "2g", 0, 0.5, 0.3013]], "relaxed_in": "r²SCAN", "starting_structure": "a calculated one from the Open Quantum Materials Database"}, "ground_state": {"method": "r²SCAN", "program": "our DFT code", "energy_above_hull_meV_per_atom": 95, "magnetic_order": "none"}, "run_times": {"this_property": ["Our DFT code, r²SCAN single point with Bader charges (4 atoms, 490 k-points): 7 s on 4 vCPUs (AMD EPYC)."]}}